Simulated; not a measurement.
{"reaction": "[SbF(OH)₅]⁻ + HF ⇌ [SbF₂(OH)₄]⁻ + H₂O", "what": "Exchange of hydroxide, oxide or water for HF, to give Sb(V) with 2 × fluoride, at a net charge of −1", "ligand": {"name": "fluoride", "as_a_neutral_molecule": "HF", "SMILES_without_its_movable_protons,_and_with_its_donors_numbered": "[F-:1]"}, "about": "An equilibrium in water at 25 °C and infinite dilution, of the sort that decides what wet etches, cleans and polishes dissolve and keep in solution. A complex here has one central atom, and is given in its lowest form found, with whatever number of bound waters that has. Ions and ligands are crossed to fill series, so many of these species would really precipitate, polymerise or react further, or form too slowly to be seen, and none of that is considered.", "series": ["Exchange of hydroxide, oxide or water for HF, to give M(V) with 2 × fluoride, at a net charge of −1", "Exchange of hydroxide, oxide or water for L, with a charge of 0, to give Sb(V) with 2 × L, at a net charge of −1", "Exchange of hydroxide, oxide or water for HF, to give Sb(V) with n × fluoride, at a net charge of −1", "Exchange of hydroxide, oxide or water for HF, to give Sb(V) with 2 × fluoride, at a net charge of q"], "method": {"solvent": "There are two models of the water, both inside a continuum. The fuller one gives each solute 12 explicit outer waters, beyond any that are bound to its centre. The other has no outer waters. The continuum has no hydrogen bonds, and hydrates small or highly charged ions too weakly, so without outer waters a reaction that neutralises charge is often too favourable by many powers of ten.", "structures": "The learned potential OrbMol-v2, with a cheap continuum and corrections from DFT, searched the number of bound waters, the donors, the protons' places, the shape and the conformation. The lowest forms were then relaxed in B3LYP-D4 by PySCF, in C-PCM water with SMD's radii, with def2-SVP on H to F, def2-TZVP on heavier atoms (less the main groups' f functions), and diffuse functions on N, chalcogens and halogens. They were ranked by their free energy in ωB97M-V, the main method, less 8 kJ/mol for each bound water, which is our estimate of its gain from outer waters. The lowest was given outer waters, as were any close second and any likely form with one or two more bound waters, which may last only among outer ones. The lowest of those was then taken, by that method and the potential's vibrations, or by DFT's own where those were in doubt. It's used in every method. The model with no outer waters uses the form from which that cluster was begun, which needn't be its own lowest. Except under its clusters, a species is described below as it is with no outer waters.", "outer_waters": "The learned potential searched about 250 arrangements of the outer waters on that form, and B3LYP-D4 relaxed the whole of the likeliest cluster in which the solute keeps its protons and ligands. Its vibrations are from one-sided differences of DFT's forces, less the potential's estimate of their anharmonic error. A solute X has the chemical potential of X(H₂O)₁₂, less that of (H₂O)₁₂ at a twelfth of the liquid's concentration. One minimum so stands for the liquid's many arrangements. Bound waters may come off as it relaxes, which leaves more than 12 outer ones, and those further ones are subtracted at water's own chemical potential. The solute's conformation isn't searched again among the waters, so it may keep an inner hydrogen bond that they would really open. A free ligand, or an ion with only water's ligands, usually has the mean of two or three independent searches. Any CCSD(T) value with outer waters is ωB97M-V's, plus what CCSD(T) changes in the reaction without them, in which each proton is for this counted as H₃O⁺ less H₂O. There is none if a species has another form among the waters.", "free_energies": "All methods share the terms for nuclear motion: a rigid rotor with B3LYP-D4's unscaled harmonic vibrations, from differences of its forces, with Grimme's free-rotor entropy for modes under about 100 cm⁻¹. Small imaginary wavenumbers, which waters' nearly free turns often give, count as real. The terms include the spin's multiplicity and the symmetry number, which for a complex and its clusters is that of its donors on the nearest ideal polyhedron, halved if it's chiral and its ligand isn't. A linear complex has the whole molecule's, if that is larger. Other forms, conformers and orbital degeneracy aren't counted. Solutes are at 1 mol/L, and water is the pure liquid.", "energies": "Final energies are single points by PySCF, in the def2-TZVPD basis with density fitting, in SMD's continuum of water at 25 °C, with SMD18's radii for Br and I and at least 2 Å for each metal. Elements past Kr have def2's scalar-relativistic core potentials, and there is no other relativity, no spin–orbit coupling and no counterpoise correction. The second continuum is C-PCM, with 1.2 times the van der Waals radii (1.32 Å for H, and at least 2.4 Å for metals) and no surface tensions. The values in a vacuum are on the same structures. There most ions with two or more negative charges don't bind their last electrons, which only the basis holds in. CCSD(T) is a composite estimate of its basis limit in a vacuum, with ωB97M-V's solvation energy added: Hartree–Fock in quadruple zeta, MP2's correlation extrapolated from triple and quadruple zeta (both by PySCF), and Psi4's DLPNO-CCSD(T) less its local MP2 in triple zeta, with its normal cut-offs, but for a tight one on pairs and looser ones on triples. The bases are jun-cc-pV(n+d)Z for H, B to F and Al to Cl, cc-pwCVnZ for the d block, and aug-cc-pwCVnZ less its highest diffuse shell for the heavier p block, with core potentials from Cu on. The d block's outer cores and the heavier p block's d shells are correlated, and other cores are frozen. On 14 small reactions of ours, the local approximation was 0.014 eV (0.6% of their mean size) from canonical CCSD(T) on average, and at most 0.04 eV (3%), and bound every complex a little too weakly.", "water": "With outer waters, a water molecule's chemical potential is the step from (H₂O)₁₂ to (H₂O)₁₃, by the means of about 16 searches of each. Without them, it's that of one molecule in the continuum, at 55.34 mol/L.", "properties": "Charges, spins and Wiberg's bond orders are of ωB97M-V's orbitals in SMD, in intrinsic atomic orbitals that are built on the free atoms' Hartree–Fock orbitals. The frontier levels are that calculation's too, where the lowest empty one is often a diffuse state, and the dipole is about the centre of mass.", "tests": "Of 464 species that were searched again with twice the starts, 13 came out over 14 kJ/mol lower with outer waters, which is 2.5 powers of ten in a constant, and 13 as much higher. The largest fall was 25 kJ/mol. Of 925 searches of outer waters on ions that had several, 1 ended over 25 kJ/mol above their middle one, or the lower of two. Such a stray is left out, but wouldn't be noticed in a complex with a ligand, which nearly always has only one. In 189 reactions with no outer waters, ωB97M-V/def2-QZVPPD was 2.9 kJ/mol from the main method on average (4.2% of their free energies' mean size). In 189 reactions with no outer waters, ωB97M-V by Psi4 was 0.9 kJ/mol from the main method on average (1.3% of their free energies' mean size).", "runs": "The runs below include those on rival forms, whose warnings needn't apply to the forms that are used."}, "results": [{"model": "with 12 outer waters", "equation": "[SbF(OH)₅]⁻ + HF ⇌ [SbF₂(OH)₄]⁻ + H₂O", "known_error": "We found too few measured constants of this sort to check it. As a rough guide, this is the check of our binding constants. Against 553 binding constants that were measured, or follow from measured constants, ωB97M-V's values with 12 outer waters were 2.5 powers of ten off on average (50% of their mean size), with a mean error of +1.8.", "scatter": "Independent searches of one solute's outer waters scatter by about 6 kJ/mol, which here is a standard deviation of about 1.5 in the value.", "log₁₀ K of exchange": {"ωB97M-V": 4.9, "PBE0-D3(BJ)": 4.2, "r²SCAN-D4": 3.9, "CCSD(T)": 4.6}, "agreement": "The 4 methods agree in sign, and span 1.0, or 20% of ωB97M-V's value. They share the structures and the model of the water, whose errors aren't in that spread."}, {"model": "with no outer waters", "equation": "[SbF(OH)₅]⁻ + HF ⇌ [SbF₂(OH)₄]⁻ + H₂O", "known_error": "We found too few measured constants of this sort to check it. As a rough guide, this is the check of our binding constants. Against 553 binding constants that were measured, or follow from measured constants, ωB97M-V's values with no outer waters were 9.3 powers of ten off on average (185% of their mean size), with a mean error of +9.3.", "log₁₀ K of exchange": {"ωB97M-V": 7.6, "PBE0-D3(BJ)": 7.4, "r²SCAN-D4": 8.1, "LC-ωPBE-D3(BJ)": 7.9, "CCSD(T)": 7.4}, "agreement": "The 5 methods agree in sign, and span 0.7, or 9% of ωB97M-V's value. They share the structures and the model of the water, whose errors aren't in that spread.", "in_another_continuum": {"ωB97M-V in C-PCM": 7.7}}], "free_energy's_parts_kJ_per_mol": {"ωB97M-V energy in a vacuum": -51.4, "ωB97M-V SMD solvation": 0.0, "B3LYP-D4 nuclear motion, with spin and symmetry": 7.8, "total with no outer waters": -43.6, "ωB97M-V change to the model with outer waters": 15.8, "total with 12 outer waters": -27.8}, "species": [{"species": "[SbF(OH)₅]⁻", "spin": "singlet", "coordination_number": 6, "shape": "octahedral", "opposite_each_other": ["F and OH", "OH and OH", "OH and OH"], "bonds_to_the_centre": [{"donor": "F", "B3LYP-D4_lengths_Å": [1.995], "ωB97M-V_bond_orders": [0.43]}, {"donor": "OH", "B3LYP-D4_lengths_Å": [2.005, 2.006, 2.007, 2.011, 2.012], "ωB97M-V_bond_orders": [0.59, 0.58, 0.58, 0.57, 0.58]}], "ωB97M-V_charges_e": {"Sb": 2.43, "F": -0.68, "OH, on average": -0.55}, "most_positive_proton": {"on": "O", "ωB97M-V_charge_e": 0.397, "B3LYP-D4_bond_length_Å": 0.971}, "ωB97M-V_levels_eV": {"highest filled": -10.879, "lowest empty": 0.353}, "ωB97M-V_dipole_D": 6.11, "ωB97M-V_SMD_solvation_energy_kJ_per_mol": -305.0, "CCSD_T1_diagnostic": 0.0147, "B3LYP-D4_zero_point_energy_kJ_per_mol": 177.5, "symmetry_number": 4, "searched": {"relaxations by the learned potential": 132, "constitutions ranked by DFT": 4, "forms that DFT began to relax": 7}, "its_clusters_with_outer_waters": [{"hydrogen_bonds_given_to_the_outer_waters": 4, "hydrogen_bonds_taken_from_them": 7, "ωB97M-V_charge_on_them_e": -0.25, "B3LYP-D4_bonds_to_the_centre_Å": {"F": [1.991], "OH": [1.988, 1.995, 2.01, 2.012, 2.037]}, "ωB97M-V_chemical_potential_less_that_with_no_outer_waters_kJ_per_mol": 11.4}]}, {"species": "HF", "spin": "singlet", "most_positive_proton": {"on": "F", "ωB97M-V_charge_e": 0.511, "B3LYP-D4_bond_length_Å": 0.936}, "ωB97M-V_most_negative_donor's_charge_e": -0.51, "ωB97M-V_levels_eV": {"highest filled": -14.327, "lowest empty": 2.126}, "ωB97M-V_dipole_D": 2.17, "ωB97M-V_SMD_solvation_energy_kJ_per_mol": -17.9, "CCSD_T1_diagnostic": 0.01, "B3LYP-D4_zero_point_energy_kJ_per_mol": 23.4, "symmetry_number": 1, "searched": {"relaxations by the learned potential": 88, "constitutions ranked by DFT": 1, "forms that DFT began to relax": 1}, "its_clusters_with_outer_waters": [{"hydrogen_bonds_given_to_the_outer_waters": 1, "hydrogen_bonds_taken_from_them": 2, "ωB97M-V_charge_on_them_e": 0.17, "ωB97M-V_chemical_potential_less_that_with_no_outer_waters_kJ_per_mol": -12.1}, {"hydrogen_bonds_given_to_the_outer_waters": 1, "hydrogen_bonds_taken_from_them": 1, "ωB97M-V_charge_on_them_e": 0.16, "ωB97M-V_chemical_potential_less_that_with_no_outer_waters_kJ_per_mol": -9.1}, {"hydrogen_bonds_given_to_the_outer_waters": 1, "hydrogen_bonds_taken_from_them": 2, "ωB97M-V_charge_on_them_e": 0.17, "ωB97M-V_chemical_potential_less_that_with_no_outer_waters_kJ_per_mol": -8.6}]}, {"species": "[SbF₂(OH)₄]⁻", "spin": "singlet", "coordination_number": 6, "shape": "octahedral", "opposite_each_other": ["F and OH", "F and OH", "OH and OH"], "bonds_to_the_centre": [{"donor": "F", "B3LYP-D4_lengths_Å": [1.981, 1.989], "ωB97M-V_bond_orders": [0.45, 0.45]}, {"donor": "OH", "B3LYP-D4_lengths_Å": [1.991, 1.997, 1.997, 2.0], "ωB97M-V_bond_orders": [0.61, 0.61, 0.6, 0.59]}], "ωB97M-V_charges_e": {"Sb": 2.48, "F, on average": -0.67, "OH, on average": -0.54}, "most_positive_proton": {"on": "O", "ωB97M-V_charge_e": 0.403, "B3LYP-D4_bond_length_Å": 0.972}, "ωB97M-V_levels_eV": {"highest filled": -10.961, "lowest empty": 0.289}, "ωB97M-V_dipole_D": 7.47, "ωB97M-V_SMD_solvation_energy_kJ_per_mol": -292.1, "CCSD_T1_diagnostic": 0.0147, "B3LYP-D4_zero_point_energy_kJ_per_mol": 148.1, "symmetry_number": 2, "searched": {"relaxations by the learned potential": 132, "constitutions ranked by DFT": 7, "forms that DFT began to relax": 7}, "B3LYP-D4_harmonic_wavenumbers_cm⁻¹": "121 136 156 171 175 210 230 236 243 249 264 270 275 479 495 548 559 570 582 912 926 941 944 3764 3766 3768 3770", "B3LYP-D4_atoms_Å": "Sb 0.000 0.000 0.000; F -1.697 -0.934 0.450; F -1.086 1.118 -1.223; O -0.447 1.373 1.371; O 0.141 -1.407 -1.410; O 1.002 -1.046 1.375; O 1.578 1.011 -0.700; H -0.117 1.093 2.241; H 0.926 -1.229 -1.954; H 1.303 -1.888 0.995; H 2.377 0.731 -0.224", "its_clusters_with_outer_waters": [{"hydrogen_bonds_given_to_the_outer_waters": 4, "hydrogen_bonds_taken_from_them": 6, "ωB97M-V_charge_on_them_e": -0.13, "B3LYP-D4_bonds_to_the_centre_Å": {"F": [1.988, 2.009], "OH": [1.979, 1.982, 1.987, 2.009]}, "ωB97M-V_chemical_potential_less_that_with_no_outer_waters_kJ_per_mol": 8.2}], "the_first_cluster's_B3LYP-D4_atoms_Å": "Sb 0.000 0.000 0.000; F -0.753 -1.850 -0.217; F -1.882 0.579 0.280; O 0.013 -0.324 1.956; O -0.312 0.115 -1.951; O 1.858 -0.749 -0.155; O 0.600 1.890 0.119; H 0.701 -0.980 2.236; H -0.140 1.013 -2.348; H 2.292 -0.534 -1.018; H 1.044 2.071 0.987; O 1.004 -1.666 -3.474; H 0.472 -1.020 -2.936; H 0.909 -2.512 -2.975; O 3.142 -0.288 -2.552; H 3.991 -0.751 -2.597; H 2.484 -0.861 -3.024; O 3.440 0.084 1.890; H 4.373 0.114 1.634; H 2.939 -0.180 1.075; O 2.371 -3.343 0.373; H 3.319 -3.492 0.242; H 2.220 -2.389 0.138; O 2.562 2.372 -1.775; H 2.849 1.479 -2.057; H 1.925 2.200 -1.041; O 0.514 -3.782 -1.721; H -0.086 -3.170 -1.246; H 1.273 -3.838 -1.102; O 0.210 -1.150 -6.009; H 0.818 -1.581 -6.629; H 0.507 -1.440 -5.108; O 0.211 2.418 -3.269; H 1.111 2.528 -2.885; H 0.353 2.119 -4.198; O 0.533 1.573 -5.888; H 0.449 0.589 -5.965; H 1.430 1.771 -6.198; O 2.013 2.365 2.429; H 2.633 1.607 2.297; H 2.558 3.159 2.322; O 1.955 -2.072 2.914; H 2.088 -2.690 2.165; H 2.643 -1.390 2.765; O -2.319 -0.993 3.229; H -2.040 -1.249 4.120; H -1.480 -0.756 2.763"}], "run_times": ["a search by a learned potential (OrbMol-v2, with a cheap continuum), with single points and forces by B3LYP-D4 in C-PCM water in PySCF, 2 runs (12 to 14 atoms): 99 to 145 s each on 8 vCPUs (AMD EPYC, Intel Xeon).", "relaxation of the likeliest forms by B3LYP-D4 in C-PCM water, in PySCF, 2 runs (11 to 12 atoms): 205 to 314 s each on 8 vCPUs (AMD EPYC, Intel Xeon).", "a search by a learned potential (OrbMol-v2, with a cheap continuum), with single points by B3LYP-D4 in C-PCM water in PySCF, 2 runs (2 to 3 atoms): 18 to 21 s each on 8 vCPUs (AMD EPYC).", "relaxation of the likeliest forms by B3LYP-D4 in C-PCM water, in PySCF, 2 runs (2 to 3 atoms): 16 to 17 s each on 4 vCPUs (AMD EPYC).", "vibrations by B3LYP-D4 in C-PCM water, in PySCF, 4 runs (2 to 12 atoms): 5 to 388 s each on 4 vCPUs (AMD EPYC, Intel Xeon).", "def2-TZVPD single points in PySCF, in four functionals in SMD water, and in ωB97M-V also in C-PCM and a vacuum, 9 runs (2 to 12 atoms): 9 to 245 s each on 4 vCPUs (AMD EPYC, Intel Xeon).", "a search of outer waters by a learned potential (OrbMol-v2, with a cheap continuum), 5 runs (38 to 48 atoms): 374 to 1,098 s each on 32 vCPUs (AMD EPYC, Intel Xeon).", "relaxation with outer waters by B3LYP-D4 in C-PCM water, in PySCF, 5 runs (38 to 48 atoms): 313 to 925 s each on 16 vCPUs (AMD EPYC, Intel Xeon).", "vibrations with outer waters by B3LYP-D4 in C-PCM water, in PySCF, 7 runs (38 to 48 atoms): 856 to 1,557 s each on 32 vCPUs (AMD EPYC, Intel Xeon).", "def2-TZVPD single points in PySCF, in three functionals in SMD water, 2 runs (47 to 48 atoms): 919 to 1,037 s each on 16 vCPUs (AMD EPYC).", "def2-TZVPD single points in PySCF, in three functionals in SMD water, 3 runs (38 atoms): 551 to 857 s each on 8 vCPUs (AMD EPYC, Intel Xeon)."]}